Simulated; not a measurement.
{"formula": "Fe3O4", "space_group": "Fd-3m", "property": "the optical frequencies, with the atoms that move in each", "method": {"name": "lattice dynamics at Γ, starting from the crystal as relaxed in LDA", "program": "our DFT code", "run_in": "LDA", "as_run": ["Our DFT code calculated the vibrations at Γ by perturbation theory in LDA, for the relaxed crystal, in its magnetic order."], "in_general": "The harmonic frequencies at the zone centre of the primitive cell are calculated in the ground state's own method and magnetic order, for a metal or an insulator. They leave out the longitudinal shift, anharmonicity and the rest of the zone, so they can't show that a crystal is stable. Against 15 or more crystals' measurements, r²SCAN's and HSE06's highest frequency was typically 2 or 3% off, more if soft. Our DFT code gives the force constants, or VASP the forces on displaced atoms, from which our own scripts take them. The scripts impose the crystal's symmetry and the acoustic sum rule, and find the modes.", "caveats": ["The ground state's runs didn't search the filling of the open d or f shell, so a state of lower energy, perhaps with a gap, may have been missed."]}, "notes": ["Our DFT code calculated the vibrations at Γ by perturbation theory in LDA, for the relaxed crystal, in its magnetic order."], "structure": {"origin_choice": 2, "cell": {"a": 8.114}, "sites": [["Fe", "8a", 0.125, 0.125, 0.125], ["Fe", "16d", 0.5, 0.5, 0.5], ["O", "32e", 0.2546, 0.2546, 0.2546]], "relaxed_in": "LDA", "starting_structure": "a measured one from the Crystallography Open Database"}, "values": {"lowest_optical_vibration_at_Γ_in_cm⁻¹": 152, "highest_vibration_at_Γ_without_the_longitudinal_shift_in_cm⁻¹": 641}, "notes_on_the_results": {"notes": ["Optical vibrations at Γ in cm⁻¹, each with the element that has the largest share of its kinetic energy: 152 (×3, 85% Fe), 157 (×3, 88% Fe), 184 (×2, 97% Fe), 199 (×3, 74% Fe), 273 (95% Fe), 282 (×2, 100% O), 284 (×3, 100% O), 339 (×3, 99% Fe), 365 (×3, 70% O), 375 (×3, 88% O), 386 (×3, 88% O), 435 (×2, 97% O), 572 (×3, 86% O), 589 (100% O), 612 (×3, 86% O), 641 (95% O).", "Each element's frequency in cm⁻¹, if one of its atoms moved in every primitive cell, all in step, with the other atoms held, as a root mean square over sites and directions: Fe 262 and O 429. The root mean square of all the frequencies at Γ, with the three acoustic ones as zero, is 367 cm⁻¹."]}, "run_times": {"this_calculation": ["Our DFT code, LDA DFPT Γ-point phonons with their ground state (14 atoms, 9×9×9 k-mesh, spin-polarised): 4.2 min on 16 vCPUs (AMD EPYC)."]}}